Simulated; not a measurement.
{"material": "amorphous SiO₂/largely crystalline HfO₂ with an oxide layer of 75% Zr and 25% Sr", "family": "dipole layers between amorphous silica and largely crystalline hafnia", "design": {"dopant": "Sr", "codopant": "Zr", "share": 75}, "added_cations_1e14_per_cm2": {"Sr": 1.81, "Zr": 5.44}, "method": "Learned potentials made this structure. NEP89 quenched the two films, and PET-MAD relaxed them, and then, with every mass set to 25 u, melted the middle of the stack at 5000 K, held it at 3200 K for 4.5 ps, cooled it to 1400 K in 9 ps and then to 100 K, and relaxed it. r²SCAN at 500 eV (PAW, Γ point, dipole correction) then relaxed it for up to 12 steps, towards 0.12 eV/Å. Atoms tagged 0 stayed where the potentials put them, and those tagged 2 moved as one body. The undoped stacks' and crystalline oxides' values were calculated beforehand in the DFT code, with the same PAW files. A threshold shift is the vacuum step of a blank, which is the same stack with a layer of HfO₂, less this stack's.", "check_against_measurements": "This method missed its check: for six elements, differences between mean shifts were 0.32 V off, where 0.25 was allowed and predicting no change gives 0.44. That supports a large change's direction, and not its size. The other quantities are unchecked. Measured with Sr alone, in other stacks: the most negative of five caps of unknown dose (Kirsch et al., Applied Physics Letters, 2008), whose shifts were 0.25 to 0.6 V in size (Sivasubramani et al., VLSI Symposium 2007). No measured shift was compared for Zr.", "limits": "There is no silicon channel, gate metal or fixed charge, and the layer was put at the interface by hand. The potentials have no explicit long-range electrostatics. PET-MAD's energies favour large dipoles more than r²SCAN's do, so it probably exaggerates differences between layers. The slab's free faces can set its gap. The melt's height is fixed by an assumed volume for each oxide, which the added thickness mostly repeats.", "note": "This is one small glass. Its step scatters from glass to glass by 0.6 to 1.2 V, depending on the layer, so only the mean of many is a prediction. A state's shares are as the DFT code divides it among the atoms, and another division would give other shares.", "zero_of_the_shifts": "The blank only adds HfO₂ to HfO₂, which should shift nothing, yet its vacuum step lies 0.26 ± 0.05 V from that of the stack with no layer, for an unknown cause. So the zero of these shifts is unsure by about that much, and those from the blank were mostly more negative than the measured ones.", "threshold_shift_of_all_cells_V": {"mean": -0.429, "standard_error": 0.064, "cells": 127, "mean_from_the_stack_with_no_layer": -0.161}, "r2SCAN": {"vacuum_step_hafnia_less_silica_eV": -1.597, "slab_gap_eV": 3.847, "highest_filled_state_shares": {"Si": 0.0, "O": 0.95, "Hf": 0.03, "Sr": 0.0, "Zr": 0.01}, "lowest_empty_state_shares": {"Si": 0.0, "O": 0.41, "Hf": 0.59, "Sr": 0.0, "Zr": 0.0}, "threshold_shift_V": 0.224, "largest_force_left_eV_per_angstrom": 0.09, "dopants": {"Sr": {"effective_coordination_number": 5.95, "oxygen_bond_angstrom": 2.639, "share_of_its_oxygens_on_Si": 0.42, "share_of_its_oxygens_on_Hf": 0.67}, "Zr": {"effective_coordination_number": 5.2, "oxygen_bond_angstrom": 2.07, "share_of_its_oxygens_on_Si": 0.22, "share_of_its_oxygens_on_Hf": 0.78}}, "Si_O_Si_bridges": 42, "oxygens_on_one_Si": 12, "O_O_bonds": 0}, "structure_from_the_learned_potentials": {"cell_angstrom": [10.5, 10.5, 29.0], "elements": "Si Si Si O Si O Si O O O O Si Si Si Si O O Si O Si Si O O Si O Si O O Si O O Si O Si O Si Si O Si Si Si O O O O O O O O Si O O O O Si O O O O O O O O O O O O O O O O O O Hf Hf O O O O O O O O O Hf O O O O O O O O Hf O O O Hf O Hf O O Hf O Hf Hf Hf O O O Hf O O Hf Hf O O Hf O O Hf Hf O O O Hf Hf O O Hf Hf O Hf O O O O Hf Hf O O Hf O O Sr O O Zr Sr O O O O Zr O O Zr O O O Zr O Zr Zr O O", "tags": "1011110001110111010111011010011010000100011100000101010010010000010101112111121121112221222121112212112211222222221122221121211112112121121212211111111111111111111111", "positions_angstrom": [[2.899, 7.031, 11.041], [4.583, 10.281, 6.13], [5.572, 6.154, 11.092], [6.506, 5.973, 12.431], [8.368, 0.511, 13.279], [8.308, 3.888, 10.103], [7.96, 3.932, 8.516], [3.571, 0.845, 5.372], [2.392, 4.998, 7.635], [3.215, 10.122, 12.317], [6.071, 6.894, 9.724], [6.31, 6.722, 13.912], [2.43, 1.911, 5.889], [2.385, 10.106, 10.94], [4.496, 3.255, 10.481], [3.094, 0.561, 9.845], [4.439, 0.126, 7.733], [1.702, 4.336, 11.648], [9.932, 1.533, 7.389], [9.362, 4.814, 10.927], [9.86, 10.234, 10.741], [4.353, 7.042, 11.733], [4.771, 2.489, 8.911], [2.6, 9.996, 13.835], [5.237, 4.688, 10.505], [3.667, 1.329, 8.535], [3.226, 6.349, 9.614], [2.744, 3.464, 5.461], [8.448, 7.494, 6.687], [7.383, 3.522, 14.675], [3.912, 9.726, 14.8], [3.612, 7.319, 6.418], [1.405, 3.723, 13.112], [7.721, 10.218, 5.949], [0.664, 5.128, 5.769], [2.115, 6.365, 8.466], [6.062, 6.389, 8.156], [9.145, 4.882, 12.517], [2.249, 4.91, 6.01], [8.604, 1.15, 8.242], [9.87, 1.815, 5.785], [2.904, 3.586, 10.802], [9.979, 8.709, 10.25], [9.042, 6.325, 10.359], [9.361, 3.34, 5.448], [0.924, 1.578, 5.32], [7.606, 2.42, 8.057], [9.434, 7.773, 7.965], [8.337, 8.736, 5.647], [9.879, 7.344, 9.43], [4.711, 6.505, 7.296], [5.118, 2.489, 11.758], [7.852, 10.403, 7.562], [9.029, 10.048, 12.126], [9.651, 4.77, 6.191], [9.295, 4.494, 7.764], [0.734, 6.532, 9.21], [6.132, 10.405, 5.604], [3.072, 6.178, 5.361], [6.75, 0.736, 13.062], [4.128, 8.732, 5.831], [7.008, 7.414, 7.381], [8.808, 6.131, 5.857], [6.715, 4.896, 8.146], [2.352, 7.602, 7.427], [1.495, 8.874, 14.168], [8.712, 0.802, 5.206], [1.943, 5.986, 11.85], [2.51, 1.845, 7.517], [9.072, 0.726, 9.737], [5.023, 6.167, 14.727], [0.364, 4.239, 10.707], [8.585, 1.731, 23.721], [3.672, 6.942, 19.345], [8.643, 6.436, 16.614], [2.12, 5.549, 19.8], [8.821, 4.39, 17.447], [8.554, 3.482, 21.767], [0.526, 3.525, 18.628], [7.359, 2.585, 18.815], [0.9, 8.717, 23.794], [8.405, 10.061, 14.595], [4.971, 5.448, 20.117], [0.164, 6.409, 17.694], [4.709, 5.22, 22.251], [8.588, 8.724, 23.73], [8.552, 10.471, 21.775], [7.581, 6.501, 14.903], [5.829, 3.473, 21.954], [3.339, 1.724, 23.733], [8.558, 6.982, 21.765], [0.318, 2.979, 15.455], [0.584, 6.976, 21.965], [2.086, 3.479, 19.888], [6.575, 9.29, 16.439], [4.244, 3.48, 14.525], [3.34, 8.715, 23.721], [7.298, 6.973, 23.347], [9.818, 1.732, 20.127], [9.965, 5.228, 22.252], [9.94, 5.424, 15.277], [2.09, 8.112, 19.175], [7.293, 3.477, 23.347], [3.306, 6.953, 21.773], [7.008, 6.688, 20.047], [0.323, 0.113, 19.563], [9.965, 8.723, 22.264], [3.299, 10.476, 21.776], [3.3, 3.464, 21.767], [3.338, 5.211, 23.727], [9.965, 1.725, 22.259], [0.898, 1.726, 23.789], [0.895, 5.225, 23.785], [7.296, 10.475, 23.355], [6.006, 9.716, 18.274], [3.922, 9.76, 18.05], [0.577, 3.475, 21.968], [2.05, 10.471, 23.364], [6.149, 8.721, 23.779], [0.578, 10.472, 21.981], [5.638, 3.52, 19.388], [4.321, 5.047, 16.164], [6.144, 5.224, 23.776], [0.256, 10.227, 17.667], [8.585, 5.232, 23.718], [0.52, 6.912, 19.567], [2.282, 2.73, 14.818], [2.028, 0.982, 14.051], [4.818, 1.858, 20.172], [2.048, 6.967, 23.358], [5.856, 2.635, 13.638], [10.18, 8.71, 20.162], [4.708, 1.725, 22.257], [3.581, 3.474, 18.677], [6.146, 1.73, 23.78], [9.492, 8.168, 16.144], [5.419, 8.158, 19.751], [4.716, 8.719, 22.254], [8.99, 3.588, 19.391], [5.824, 10.474, 21.97], [7.96, 9.999, 18.569], [2.049, 3.471, 23.356], [5.83, 6.969, 21.956], [3.883, 6.574, 17.444], [9.77, 7.922, 13.717], [2.28, 8.489, 10.678], [5.651, 1.168, 17.788], [8.866, 10.01, 16.788], [2.106, 8.637, 16.648], [9.127, 1.913, 13.242], [5.71, 4.11, 17.304], [7.646, 7.089, 18.282], [8.636, 1.484, 16.499], [9.416, 3.705, 14.101], [2.363, 4.622, 16.048], [0.871, 0.202, 11.052], [3.605, 1.227, 18.208], [6.258, 8.296, 13.582], [5.839, 1.464, 15.27], [2.799, 1.805, 16.562], [5.913, 9.924, 14.648], [1.98, 1.337, 19.589], [0.492, 4.486, 16.818], [7.019, 2.487, 16.7], [7.301, 4.788, 19.914], [9.874, 5.32, 20.213]]}, "structure_after_r2SCAN": {"cell_angstrom": [10.5, 10.5, 29.0], "elements": "Si Si Si O Si O Si O O O O Si Si Si Si O O Si O Si Si O O Si O Si O O Si O O Si O Si O Si Si O Si Si Si O O O O O O O O Si O O O O Si O O O O O O O O O O O O O O O O O O Hf Hf O O O O O O O O O Hf O O O O O O O O Hf O O O Hf O Hf O O Hf O Hf Hf Hf O O O Hf O O Hf Hf O O Hf O O Hf Hf O O O Hf Hf O O Hf Hf O Hf O O O O Hf Hf O O Hf O O Sr O O Zr Sr O O O O Zr O O Zr O O O Zr O Zr Zr O O", "tags": "1011110001110111010111011010011010000100011100000101010010010000010101112111121121112221222121112212112211222222221122221121211112112121121212211111111111111111111111", "positions_angstrom": [[2.896, 7.04, 11.037], [4.583, 10.281, 6.13], [5.568, 6.17, 11.066], [6.533, 6.014, 12.379], [8.411, 0.624, 13.187], [8.29, 3.894, 10.107], [7.96, 3.932, 8.516], [3.571, 0.845, 5.372], [2.392, 4.998, 7.635], [3.283, 10.185, 12.262], [6.056, 6.918, 9.708], [6.364, 6.855, 13.806], [2.43, 1.911, 5.889], [2.403, 10.12, 10.926], [4.474, 3.276, 10.448], [3.086, 0.558, 9.818], [4.439, 0.126, 7.733], [1.676, 4.359, 11.583], [9.932, 1.533, 7.389], [9.356, 4.838, 10.891], [9.89, 10.249, 10.714], [4.346, 7.032, 11.732], [4.771, 2.489, 8.911], [2.669, 10.089, 13.774], [5.232, 4.701, 10.49], [3.667, 1.329, 8.535], [3.227, 6.366, 9.61], [2.744, 3.464, 5.461], [8.448, 7.494, 6.687], [7.436, 3.628, 14.578], [3.968, 9.792, 14.741], [3.612, 7.319, 6.418], [1.367, 3.752, 13.048], [7.721, 10.218, 5.949], [0.664, 5.128, 5.769], [2.115, 6.365, 8.466], [6.062, 6.389, 8.156], [9.178, 4.946, 12.477], [2.249, 4.91, 6.01], [8.604, 1.15, 8.242], [9.87, 1.815, 5.785], [2.883, 3.622, 10.75], [10.005, 8.718, 10.247], [9.022, 6.338, 10.312], [9.361, 3.34, 5.448], [0.924, 1.578, 5.32], [7.606, 2.42, 8.057], [9.434, 7.773, 7.965], [8.337, 8.736, 5.647], [9.888, 7.358, 9.422], [4.711, 6.505, 7.296], [5.059, 2.506, 11.732], [7.852, 10.403, 7.562], [9.052, 10.094, 12.089], [9.651, 4.77, 6.191], [9.295, 4.494, 7.764], [0.74, 6.543, 9.21], [6.132, 10.405, 5.604], [3.072, 6.178, 5.361], [6.808, 0.867, 12.944], [4.128, 8.732, 5.831], [7.008, 7.414, 7.381], [8.808, 6.131, 5.857], [6.715, 4.896, 8.146], [2.352, 7.602, 7.427], [1.542, 8.981, 14.072], [8.712, 0.802, 5.206], [1.923, 5.997, 11.821], [2.51, 1.845, 7.517], [9.09, 0.74, 9.728], [5.071, 6.349, 14.637], [0.35, 4.257, 10.634], [8.597, 1.978, 23.575], [3.705, 7.164, 19.198], [8.697, 6.606, 16.492], [2.155, 5.778, 19.679], [8.876, 4.604, 17.333], [8.567, 3.728, 21.62], [0.56, 3.763, 18.53], [7.385, 2.808, 18.682], [0.912, 8.964, 23.648], [8.413, 10.201, 14.514], [5.0, 5.681, 19.977], [0.231, 6.625, 17.554], [4.721, 5.466, 22.105], [8.6, 8.97, 23.584], [8.564, 10.717, 21.628], [7.639, 6.656, 14.788], [5.841, 3.719, 21.808], [3.351, 1.97, 23.587], [8.57, 7.228, 21.619], [0.393, 3.111, 15.431], [0.597, 7.222, 21.819], [2.136, 3.702, 19.752], [6.604, 9.407, 16.296], [4.297, 3.632, 14.448], [3.352, 8.961, 23.575], [7.311, 7.219, 23.201], [9.832, 1.964, 19.982], [9.977, 5.474, 22.106], [9.998, 5.566, 15.16], [2.126, 8.334, 19.049], [7.305, 3.723, 23.201], [3.318, 7.199, 21.627], [7.048, 6.905, 19.914], [0.339, 0.347, 19.424], [9.977, 8.969, 22.118], [3.311, 10.723, 21.63], [3.312, 3.71, 21.621], [3.35, 5.457, 23.581], [9.978, 1.971, 22.113], [0.91, 1.972, 23.643], [0.908, 5.472, 23.639], [7.308, 10.721, 23.209], [6.056, 9.866, 18.113], [3.963, 9.939, 17.96], [0.589, 3.721, 21.822], [2.062, 10.717, 23.218], [6.162, 8.967, 23.632], [0.59, 10.719, 21.835], [5.671, 3.758, 19.241], [4.354, 5.208, 16.04], [6.156, 5.47, 23.63], [0.293, 10.427, 17.536], [8.598, 5.478, 23.572], [0.558, 7.136, 19.429], [2.339, 2.858, 14.747], [2.134, 1.085, 14.008], [4.833, 2.102, 20.029], [2.06, 7.213, 23.212], [5.898, 2.762, 13.55], [10.214, 8.939, 20.023], [4.72, 1.971, 22.111], [3.609, 3.691, 18.524], [6.158, 1.976, 23.634], [9.547, 8.333, 16.022], [5.468, 8.366, 19.608], [4.728, 8.965, 22.108], [9.017, 3.818, 19.257], [5.836, 10.72, 21.824], [8.006, 10.179, 18.419], [2.061, 3.717, 23.21], [5.843, 7.216, 21.81], [3.903, 6.751, 17.311], [9.823, 7.998, 13.614], [2.287, 8.504, 10.697], [5.708, 1.318, 17.666], [8.924, 10.18, 16.653], [2.128, 8.809, 16.538], [9.216, 1.999, 13.15], [5.758, 4.285, 17.163], [7.679, 7.273, 18.143], [8.673, 1.659, 16.36], [9.491, 3.776, 14.053], [2.408, 4.797, 15.913], [0.893, 0.214, 11.044], [3.667, 1.401, 18.133], [6.326, 8.419, 13.418], [5.853, 1.575, 15.146], [2.871, 1.971, 16.484], [5.963, 10.037, 14.507], [1.998, 1.566, 19.459], [0.561, 4.686, 16.71], [7.04, 2.628, 16.585], [7.321, 5.008, 19.782], [9.878, 5.575, 20.069]]}, "run_times": ["melt and quench of 2 cells with the learned potential PET-MAD, 64 runs (166 atoms): 2,000 to 5,212 s each on 4 vCPUs (AMD EPYC, Intel Xeon).", "r²SCAN relaxation, 128 runs (166 atoms): 101 to 847 s each on 16 vCPUs (AMD EPYC, Intel Xeon).", "HSE06 single point, 4 runs (166 atoms): 490 to 643 s each on 16 vCPUs (AMD EPYC)."]}